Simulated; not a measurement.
{"formula": "AgSCN", "space_group": "C2/c", "property": "surface energy and band edges", "of": {"face": "(1 0 -1)", "termination": "half a plane of Ag2N2, with C at 0.16 Å beneath it as cut"}, "method": {"name": "r²SCAN on a slab, with HSE06 for the band edges that are marked so", "program": "dft", "known_error": "In our tests on ten faces, ionisation energies were on average 0.4 eV off in HSE06 and 0.8 in r²SCAN, and up to 1.1 and 1.7 too low (MgO), and seven faces' affinities 0.3 and 0.4 eV off on average, and up to 0.9 and 1.2; the surface energy is untested."}, "notes": ["The cut leaves half of one plane on each side, and a face that ends in a whole plane can have very different values.", "The cut breaks 4.3 Ag–S (2.94 Å) bonds per nm², besides 4.3 Ag–S (3.08 Å) contacts, for the two new faces together.", "The slab is bare and stoichiometric. A learned potential (PET-OMat) chose its cut and starting positions, from which r²SCAN relaxed it, with its middle held. A reconstruction may have been missed.", "The remaining notes are on the crystal's structure and ground state.", "r²SCAN puts Cu's and Ag's filled d levels too high, so such a compound's gap is typically 0.6 to 1.1 eV too narrow, and can close."], "caution": "Some of these results are doubtful; see the notes after them.", "structure": {"cell": {"a": 8.723, "b": 8.075, "c": 8.14, "beta": 94.03}, "sites": [["Ag", "8f", 0.0957, 0.1427, 0.0996], ["C", "8f", 0.1425, 0.3934, 0.6106], ["N", "8f", 0.0572, 0.2977, 0.548], ["S", "8f", 0.2392, 0.0311, 0.802]], "relaxed_in": "r²SCAN", "starting_structure": "a measured one from the Crystallography Open Database", "slab": {"atoms": 96, "thickness_A": 18.5, "surface_cell": {"a": 8.08, "b": 11.51, "gamma": 90.0}}}, "values": {"surface_energy_J_per_m2": 0.13, "ionisation_energy_eV": 5.69, "electron_affinity_eV": 3.0, "ionisation_energy_hse06_eV": 6.17, "electron_affinity_hse06_eV": 2.71, "gap_at_face_eV": 2.69, "tensile_surface_stress_averaged_over_directions_N_per_m": 0.2, "outer_atoms_move_out_from_slab_middle_A": {"Ag": -0.42, "N": -0.01}}, "ground_state": {"method": "r²SCAN", "program": "dft", "energy_above_hull_meV_per_atom": 268, "magnetic_order": "none"}, "notes_on_the_results": {"notes": ["The face is weakly bound and r²SCAN lacks long-range dispersion forces, so its surface energy may be too low.", "Another cut of this face gives 0.1 J/m²."]}, "run_times": {"this_property": ["The learned potential PET-OMat, first guess at the structure, which DFT may not use (16 atoms): 11 s on 4 vCPUs (Intel Xeon).", "The learned potential PET-OMat, screening and relaxations of candidate slabs, 3 runs (at most 128 atoms): from 2.7 min (1 face) to 13 min (15 faces) on 16 vCPUs (AMD EPYC), summing to 20 min.", "r²SCAN relaxation in a fixed cell, 8 runs (cell with vacuum): from 20 s (48 atoms, 4 k-points, 5 steps) to 1.7 min (80 atoms, 6 k-points, 15 steps) on 16 vCPUs (AMD EPYC), summing to 7.0 min.", "r²SCAN single point, 11 runs (cell with vacuum): from 13 s (48 atoms, 6 k-points) to 32 s (96 atoms, 6 k-points) on 16 vCPUs, summing to 4.0 min.", "r²SCAN single point, 4 runs: from 10 s (16 atoms, 54 k-points) to 40 s (48 atoms, 4 k-points, cell with vacuum) on 4 vCPUs (AMD EPYC), summing to 79 s.", "r²SCAN single point with band energies, 4 runs (cell with vacuum): from 87 s (80 atoms, 12 k-points, bands at 22 k-points) to 97 s (80 atoms, 9 k-points, bands at 20 k-points) on 16 vCPUs (AMD EPYC), summing to 6.1 min.", "r²SCAN single point with band energies, 2 runs (16 atoms, bands at 1 k-point): 11 s (30 k-points) and 12 s (32 k-points) on 4 vCPUs (AMD EPYC).", "HSE06 single point with band energies (16 atoms, 32 k-points, bands at 2 k-points): 22 s on 16 vCPUs (AMD EPYC).", "HSE06 single point, 2 runs (48 atoms, cell with vacuum): 12 min (4 k-points) and 19 min (6 k-points) on 16 vCPUs (AMD EPYC).", "HSE06 single point, 2 runs (64 atoms, 4 k-points, cell with vacuum): 16 to 18 min each on 32 vCPUs (AMD EPYC).", "Together these used 37 vCPU-hours.", "These runs were for 4 cuts of its faces together."]}}